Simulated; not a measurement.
{"formula": "TlNiP3O9", "space_group": "R3", "property": "refractive index and optical absorption", "method": {"name": "r²SCAN+U by independent particles, moved to HSE06's gap, without excitons, local fields, phonons or spin–orbit coupling", "program": "dft", "known_error": "We have no test on magnets, and in our tests on 54 other crystals with direct gaps over 1.2 eV, it missed the refractive index measured below the gap by 3% on average."}, "notes": ["In a magnet one shift for all transitions is crude, and those within an ion's own shell, which colour many such crystals, are missing. If p, d or f levels of Tl form a band edge, spin–orbit coupling mixes them, which can brighten a weak or forbidden transition, though not one that parity forbids.", "The onsets share the error of HSE06's gap. In our tests on 44 magnetic insulators of 3d metals, HSE06 missed the measured gap, mostly an edge of absorption, by 0.7 eV on average, and was usually too wide.", "Coordinates of k are in the reciprocal axes of the conventional cell.", "The remaining notes are on the crystal's structure and ground state.", "In our tests on oxides of divalent Mn or Ni, the gap in r²SCAN with a U was mostly too narrow, by up to 1.8 eV.", "r²SCAN+U can choose the wrong magnetic order, or give one to a crystal that really has none."], "caution": "The crystal's structure or ground state is in some doubt; see the notes after the results.", "values": {"refractive_index_at_long_wavelengths": 1.63, "electronic_permittivity": 2.65, "refractive_index_at_589_nm": 1.65, "refractive_index_at_589_nm_by_polarisation": {"across c": 1.65, "along c": 1.64}, "birefringence_at_long_wavelengths": 0.007, "birefringence_at_589_nm": 0.008, "abbe_number": 53, "onset_of_direct_absorption_at_1_per_μm_eV": 6.02, "onset_above_band_gap_eV": 0.14, "onset_of_direct_absorption_at_10_per_μm_eV": 6.78, "direct_absorption_at_589_nm_per_μm": 0, "efficiency_of_an_ideal_solar_cell_0.5_μm_thick_by_direct_absorption_percent": 0.0}, "structure": {"cell": {"a": 10.182, "c": 7.149}, "sites": [["Tl", "3a", 0, 0, 0], ["Ni", "3a", 0, 0, 0.4908], ["P", "9b", 0.1016, 0.7603, 0.3477], ["O", "9b", 0.0434, 0.6891, 0.5516], ["O", "9b", 0.081, 0.8937, 0.3195], ["O", "9b", 0.1898, 0.0791, 0.6564]], "relaxed_in": "r²SCAN+U (U = 2.4 eV on Ni)", "starting_structure": "a calculated one from the Open Quantum Materials Database"}, "ground_state": {"method": "r²SCAN+U", "program": "dft", "energy_above_hull_meV_per_atom": 0, "magnetic_order": "ferromagnetic", "kind_of_order_is_decided_in_this_method": false}, "notes_on_the_results": {"notes": ["Every transition is moved up by 1.03 eV, which makes the least direct gap 6.02 eV, as in HSE06. The band gap in HSE06 is 5.88 eV, and without phonons nothing is absorbed between the two.", "The transition across r²SCAN+U's least direct gap, at the zone-boundary point k = (0.5, 0.5, 0), is forbidden or nearly so: its Kane energy 2|p|²/m is under 0.01 eV. The first transition at that point whose mean Kane energy is 1 eV or more lies 0.69 eV higher.", "The polarisations' onsets lie close together: their spread, from where one reaches 1 per μm to where all do, is 0.02 eV.", "Up to 13 eV, the mean ε₂, smoothed by 0.1 eV, has 5 peaks, of which the lowest in energy and the most prominent are 0.30 at 6.1 eV, 2.0 at 7.5 eV, 2.6 at 8.5 eV and 2.6 at 11.8 eV.", "The remaining notes are on the crystal's structure and ground state.", "The magnetic order is undecided, since the lowest states are too close to rank with confidence."]}, "run_times": {"this_property": ["HSE06 single point with band energies (14 atoms, 3×3×3 k-mesh, bands at 5 k-points, spin-polarised): 47 s on 16 vCPUs (AMD EPYC).", "r²SCAN+U single point with independent-particle optics (14 atoms, 6×6×6 k-mesh, 101 bands, k·p interpolation between the k-points, spin-polarised): 26 s on 16 vCPUs (AMD EPYC).", "r²SCAN+U single point with independent-particle optics (14 atoms, 6×6×6 k-mesh, 1 k-point for the optics, 33 empty bands, spin-polarised): 74 s on 16 vCPUs (Intel Xeon).", "Together these used 39 vCPU-minutes."]}}